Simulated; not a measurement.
{"formula": "Y3Rh4Zn", "space_group": "R-3m", "property": "electric field gradients and quadrupole couplings", "method": {"name": "r²SCAN", "program": "dft", "known_error": "In our tests on 74 crystals, 83 quadrupole couplings of various elements lay typically 10% from the measured ones, and within 25% four times in five, though small ones can be far off."}, "notes": ["The gradients are for atoms at rest. Vzz is the tensor's principal value of largest size. A coupling is the size of eQVzz/h, for the isotope's tabulated quadrupole moment Q (Stone, IAEA, INDC(NDS)-0833, 2021). A site's number counts its element's sites in the structure's order."], "caution": "Some of these results are doubtful; see the notes after them.", "structure": {"cell": {"a": 4.686, "c": 22.944}, "sites": [["Y", "3a", 0, 0, 0], ["Y", "6c", 0, 0, 0.2422], ["Rh", "6c", 0, 0, 0.1245], ["Rh", "6c", 0, 0, 0.3784], ["Zn", "3b", 0, 0, 0.5]], "relaxed_in": "r²SCAN", "starting_structure": "a guess, made by putting other elements into a known structure and scaling its cell"}, "values": {"sites": {"Y1": {"Vzz_1e21_V_per_m2": 1.1, "asymmetry": 0.0}, "Y2": {"Vzz_1e21_V_per_m2": 1.5, "asymmetry": 0.0}, "Rh1": {"Vzz_1e21_V_per_m2": 7.76, "asymmetry": 0.0}, "Rh2": {"Vzz_1e21_V_per_m2": -5.22, "asymmetry": 0.0}, "Zn": {"Vzz_1e21_V_per_m2": -0.92, "asymmetry": 0.0, "Vzz_axis": "along c (towards a neighbouring Rh)", "isotope": "67Zn", "quadrupole_coupling_size_MHz": 2.72, "highest_NQR_line_MHz": 0.816}}}, "ground_state": {"method": "r²SCAN", "program": "dft", "energy_above_hull_meV_per_atom": 38, "magnetic_order": "none"}, "notes_on_the_results": {"notes": ["At Y1, Y2, Rh1 and Rh2, a coarser mesh of k-points may change the gradient by up to a quarter, or by 0.04 × 10²¹ V/m² where it is small."]}, "run_times": {"this_property": ["r²SCAN single point with electric field gradients (8 atoms, 2,916 k-points): 17 s on 16 vCPUs (Intel Xeon).", "r²SCAN single point with electric field gradients (8 atoms, 1,372 k-points): 30 s on 4 vCPUs (Intel Xeon).", "Together these used 6.5 vCPU-minutes."]}}